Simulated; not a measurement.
{"formula": "Al(TeO3)F", "space_group": "P2_1/c", "property": "Seebeck coefficient against doping and temperature", "of": {"carriers": "holes"}, "method": {"name": "Boltzmann equation at a constant relaxation time, on HSE06's bands with spin–orbit coupling, as our own script fitted them to its levels and r²SCAN's", "program": "The DFT code and BoltzTraP2 26.3.1", "known_error": "In our only tests with gaps over 1 eV in r²SCAN, on three oxides and TiCoSb, whose gaps reach 2.2 eV, it fell short of all 14 measured coefficients, typically by a third. Our checks add no k-points between the lines that a note describes, so a value can occasionally be off by several times what they show, above all where many bands cross near an edge, as in a supercell."}, "notes": ["Each mass is that of one parabolic band with as many holes and the same conductivity or Seebeck coefficient.", "The values without an axis are for grains of all orientations side by side. In so low a symmetry the axes are the conductivity's principal ones, which are found anew at each doping and temperature.", "While one sign of carrier conducts, the coefficient depends on how the relaxation time changes with energy, and not on its length. The second set of values has scattering in proportion to the density of states, which in doped crystals missed measurements by more, nearly always falling short, and sometimes had the wrong sign.", "Doping only moves the Fermi level in the static crystal's bands, which is crude at 10²¹ per cm³. Phonon drag and polarons are left out, and whether the crystal can be so doped or so heated isn't calculated.", "The remaining notes are on the crystal's structure and ground state.", "The gap in r²SCAN is typically 20 to 30% too narrow, by our tests.", "With spin–orbit coupling a gap in r²SCAN is usually too narrow, so it needn't be nearer the real one than the gap without."], "caution": "Some of these results are doubtful; see the notes after them.", "values": {"net_doping_per_cm3": [1e+18, 1e+19, 1e+20, 1e+21], "seebeck_coefficient_microvolt_per_K": {"300 K": [633, 435, 242, 82], "600 K": [723, 524, 328, 148], "900 K": [772, 574, 377, 187]}, "seebeck_coefficient_with_scattering_by_density_of_states_microvolt_per_K": {"300 K": [586, 388, 196, null], "600 K": [668, 469, 273, null], "900 K": [717, 519, 322, 133]}, "seebeck_coefficient_by_axis_microvolt_per_K": {"best conducting": {"300 K": [null, null, 241, 83], "600 K": [725, 527, 330, 151], "900 K": [776, 578, 380, 190]}, "second": {"300 K": [null, null, null, null], "600 K": [null, null, null, null], "900 K": [null, null, null, null]}, "third": {"300 K": [null, null, null, null], "600 K": [null, null, null, null], "900 K": [null, null, null, null]}}, "conductivity_over_relaxation_time_1e18_per_ohm_m_s": {"300 K": [null, null, null, 14], "600 K": [null, null, null, 13], "900 K": [0.012, 0.12, 1.2, 11]}, "conductivity_over_relaxation_time_by_axis_1e18_per_ohm_m_s": {"best conducting": {"300 K": [null, null, 3.0, 25], "600 K": [0.025, 0.25, 2.5, 22], "900 K": [0.021, 0.21, 2.1, 20]}, "second": {"300 K": [null, null, null, null], "600 K": [null, null, null, null], "900 K": [null, null, null, null]}, "third": {"300 K": [null, null, null, null], "600 K": [null, null, null, null], "900 K": [null, null, null, null]}}, "fermi_level_below_the_valence_band_top_eV": {"300 K": [-0.13, -0.07, 0.0, 0.1], "600 K": [-0.31, -0.2, -0.07, 0.08], "900 K": [-0.53, -0.35, -0.17, 0.04]}, "conductivity_mass_in_electron_masses": {"300 K": [null, null, null, 2.0], "600 K": [null, null, null, 2.2], "900 K": [2.4, 2.4, 2.4, 2.6]}, "seebeck_mass_in_electron_masses": {"300 K": [2.9, 2.9, 2.9, 2.9], "600 K": [3.0, 3.0, 3.0, 3.0], "900 K": [2.9, 2.9, 2.9, 2.8]}, "highest_power_factor_over_relaxation_time_1e10_W_per_m_K2_s": {"300 K": null, "600 K": null, "900 K": 37}, "doping_at_that_power_factor_per_cm3": {"300 K": null, "600 K": null, "900 K": 1e+21}, "seebeck_coefficient_at_that_power_factor_microvolt_per_K": {"300 K": null, "600 K": null, "900 K": 187}, "gap_of_these_bands_eV": 5.37}, "structure": {"cell": {"a": 5.051, "b": 4.874, "c": 12.365, "beta": 106.39}, "sites": [["Al", "4e", 0.1043, 0.2466, 0.0669], ["Te", "4e", 0.3225, 0.1925, 0.8316], ["O", "4e", 0.0752, 0.0758, 0.696], ["O", "4e", 0.1102, 0.0627, 0.9296], ["O", "4e", 0.4507, 0.1245, 0.1504], ["F", "4e", 0.226, 0.5596, 0.0105]], "relaxed_in": "r²SCAN", "starting_structure": "a guess, made by putting other elements into another crystal's structure, and relaxing or resizing it with learned potentials"}, "ground_state": {"method": "r²SCAN", "program": "dft", "energy_above_hull_meV_per_atom": 0, "magnetic_order": "none"}, "notes_on_the_results": {"notes": ["The bands are r²SCAN's, corrected by a fit to HSE06's own levels at 38 k-points. Near the edges the fit misses a point that is left out of it by about 3 meV, on average.", "The bands have a gap of 5.37 eV, against a gap of 4.50 eV in r²SCAN with spin–orbit coupling.", "Within 0.3 eV of their top, the valence bands have maxima at a point near k = (0.01, 0.44, 0.04) (2 valleys) and at the zone-boundary point k = (0, 0.5, 0.5) (one valley, 0.13 eV lower). Here k is in the reciprocal axes of the conventional cell. Valleys with a barrier of under 15 meV between them count as one. Where two bands cross, the interpolation can make the crossing look like a valley.", "The sums count the calculated bands' states within 1.2 eV of the band edges, with BoltzTraP2's limit on the Fermi function's argument (fd._FD_XMAX) set to 60. For the second set, our script finds the mean squared velocity at each energy in bins of 0.005 meV, on up to eight randomly shifted k-meshes.", "BoltzTraP2 interpolated the bands from 1,987 k-points that symmetry leaves distinct, and misses further points near the edges by about 1 meV. The crystal's lattice planes lie up to 11.9 Å apart, so each k-point near a band edge was put on a line of 16 across the zone, at right angles to those planes. As a check, the sums were repeated with lines of half as many, and with a Fourier series that is smoother from one line to the next, each time with other random shifts. That changes the given tables of Seebeck coefficients and conductivities by 5% or less, with a coefficient's size taken as at least 86 μV/K and at most 500. Any that it changes by over 5%, or doesn't give, is null, as is an axis's coefficient wherever its conductivity is. So is any mass or power factor that rests on one, or itself changes by over 10%, or whose best doping isn't settled.", "The highest power factor is sought among the dopings of 10¹⁷ to 10²¹ per cm³ that give the coefficient the carriers' own sign, and leave the Fermi level within 0.5 eV of the gap. At 900 K it is still rising at one of those limits."]}, "run_times": {"this_property": ["r²SCAN+SOC single point with band energies, 6 runs (24 atoms, 32 k-points): from 14 s (bands at 8 k-points) to 45 s (bands at 70 k-points) on 16 vCPUs (AMD EPYC), summing to 3.1 min.", "Gaussian-process model of a hybrid's correction to the bands, 3 runs: 1 to 2 s each on 4 vCPUs (AMD EPYC), summing to 5 s.", "HSE06+SOC single point with band energies, 4 runs (24 atoms, 18 k-points, light settings): from 52 s (bands at 6 k-points) to 67 s (bands at 9 k-points) on 32 vCPUs (AMD EPYC), summing to 4.0 min.", "r²SCAN+SOC single point with band energies, 21 runs (24 atoms, 32 k-points): from 46 s (bands at 83 k-points) to 3.7 min (bands at 84 k-points) on 16 vCPUs (Intel Xeon), summing to 36 min.", "BoltzTraP2, band interpolation and Boltzmann transport, 3 runs (24 atoms, 12 bands): from 22 s (999 irreducible k-points) to 54 s (1,987 irreducible k-points) on 4 vCPUs (AMD EPYC), summing to 2.0 min.", "BoltzTraP2, band interpolation and search for valleys (24 atoms, 12 bands, 245 irreducible k-points): 4 s on 4 vCPUs (AMD EPYC).", "Together these used 13 vCPU-hours."]}}